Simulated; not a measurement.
{"material": "amorphous SiO₂/largely crystalline HfO₂ with an oxide layer of 50% Be and 50% Nb, at 10.9×10¹⁴ cations/cm²", "family": "thinner and thicker dipole layers between amorphous silica and largely crystalline hafnia", "design": {"dopant": "Nb", "codopant": "Be", "share": 50, "cations": 12}, "added_cations_1e14_per_cm2": {"Be": 5.44, "Nb": 5.44}, "method": "Learned potentials made this structure. NEP89 quenched the two films, and PET-MAD relaxed them, and then, with every mass set to 25 u, melted the middle of the stack at 5000 K, held it at 3200 K for 4.5 ps, cooled it to 1400 K in 9 ps and then to 100 K, and relaxed it. r²SCAN at 500 eV (PAW, Γ point, dipole correction) then relaxed it for up to 12 steps, towards 0.12 eV/Å. Atoms tagged 0 stayed where the potentials put them, and those tagged 2 moved as one body. The undoped stacks' and crystalline oxides' values were calculated beforehand in the DFT code, with the same PAW files. A threshold shift is the vacuum step of a blank, which is the same stack with a layer of HfO₂, less this stack's. The blank's layer has as many cations as this one. What HSE06 adds to the blank is taken from a blank with eight. No cell was tested for whether bonds still join the silica to the hafnia.", "check_against_measurements": "At this dose the method failed its check. With La, Al and Y, mean shifts from the blank were 0.37 V off, where predicting no shift gives 0.29, though the three came out in the measured order. From the stack with no layer, which wasn't the check's zero, they were 0.20 V off. The measured values were interpolated or scaled from other doses, and the other elements and quantities are unchecked at this one. No measured shift was compared for Be. No measured shift was compared for Nb.", "limits": "There is no silicon channel, gate metal or fixed charge, and the layer was put at the interface by hand. The potentials have no explicit long-range electrostatics. PET-MAD's energies favour large dipoles more than r²SCAN's do, so it probably exaggerates differences between layers. The slab's free faces can set its gap. The melt's height is fixed by an assumed volume for each oxide, which the added thickness mostly repeats.", "note": "This is one small glass. Its step scatters from glass to glass by 0.6 to 1.2 V, depending on the layer, so only the mean of many is a prediction. A state's shares are as the DFT code divides it among the atoms, and another division would give other shares.", "zero_of_the_shifts": "The blank only adds HfO₂ to HfO₂, which should shift nothing, yet its vacuum step lies 0.41 ± 0.05 V from that of the stack with no layer, for an unknown cause. So the zero of these shifts is unsure by about that much, and those from the blank were mostly more negative than the measured ones. This layer's mean shift is negative from the blank and positive from the stack with no layer, so the calculation doesn't show which way it moves a threshold.", "threshold_shift_of_all_cells_V": {"mean": -0.128, "standard_error": 0.07, "cells": 126, "mean_from_the_stack_with_no_layer": 0.292}, "r2SCAN": {"vacuum_step_hafnia_less_silica_eV": -0.951, "slab_gap_eV": 3.245, "highest_filled_state_shares": {"Si": 0.04, "O": 0.94, "Hf": 0.0, "Nb": 0.01, "Be": 0.02}, "lowest_empty_state_shares": {"Si": 0.01, "O": 0.32, "Hf": 0.07, "Nb": 0.58, "Be": 0.01}, "threshold_shift_V": -0.552, "largest_force_left_eV_per_angstrom": 0.472, "dopants": {"Be": {"effective_coordination_number": 3.02, "oxygen_bond_angstrom": 1.588, "share_of_its_oxygens_on_Si": 0.35, "share_of_its_oxygens_on_Hf": 0.35}, "Nb": {"effective_coordination_number": 4.94, "oxygen_bond_angstrom": 1.933, "share_of_its_oxygens_on_Si": 0.35, "share_of_its_oxygens_on_Hf": 0.31}}, "Si_O_Si_bridges": 37, "oxygens_on_one_Si": 21, "O_O_bonds": 0}, "structure_from_the_learned_potentials": {"cell_angstrom": [10.5, 10.5, 30.0], "elements": "Si O O Si O O Si O O O O O O O O O O O Si Si O Si O O O O Si Si O O Si O O Si Si O Si O Si Si O O O O Si Si O O O O O O O Si Si O O O Si Si Si O O Si O O O Si O O O Si O O O O Hf O O O O Hf O O O O Hf O O O O O O Hf O Hf O O Hf O O O O Hf Hf Hf Hf Hf O Hf Hf Hf Hf O Hf Hf Hf O Hf O O O O Hf O Hf O O O O O O O O O O Hf O O Hf O Hf O O Nb O O O O Nb O O O O O Be O O O Nb O Be O O O O Be O Nb O Nb Nb Be Be O Be O", "tags": "001001101000110110010000100110111011001001111000011011011100100101110101111211211112112222121222212212221121211121221122111221112212122211222112111111111111111111111111111111111", "positions_angstrom": [[9.808, 4.388, 6.266], [6.827, 3.411, 8.06], [9.078, 8.26, 12.488], [0.954, 9.727, 6.713], [6.502, 7.398, 5.717], [4.946, 6.84, 10.114], [2.918, 4.446, 9.353], [2.878, 5.903, 8.622], [6.989, 6.656, 11.848], [0.759, 0.532, 5.728], [5.803, 4.938, 6.269], [9.678, 7.114, 7.721], [4.663, 5.726, 12.47], [4.606, 1.114, 12.085], [9.866, 4.404, 7.881], [2.876, 8.274, 9.243], [0.942, 9.474, 13.434], [4.779, 7.23, 7.554], [6.358, 0.833, 6.701], [4.484, 2.099, 16.961], [8.28, 4.0, 5.872], [10.03, 7.358, 6.158], [0.396, 3.266, 5.773], [7.738, 0.859, 7.6], [6.13, 4.533, 10.49], [0.888, 8.255, 6.032], [6.811, 3.658, 6.463], [8.543, 7.022, 11.528], [3.517, 9.482, 11.335], [4.859, 0.7, 7.418], [0.041, 3.486, 8.995], [0.939, 9.263, 10.804], [3.869, 3.194, 15.932], [3.263, 0.778, 7.852], [5.844, 3.371, 9.376], [2.745, 4.578, 10.966], [3.914, 7.117, 8.898], [10.159, 9.804, 7.735], [7.551, 1.266, 10.794], [6.037, 6.415, 6.913], [4.265, 3.652, 8.879], [7.134, 7.956, 15.714], [6.283, 1.924, 9.972], [1.609, 3.616, 8.862], [5.697, 5.929, 11.228], [0.844, 1.93, 6.578], [7.196, 6.24, 8.071], [6.655, 10.052, 5.72], [10.175, 5.834, 5.591], [1.89, 0.988, 11.75], [9.396, 5.66, 11.514], [2.39, 1.992, 7.141], [8.532, 7.657, 10.025], [3.402, 0.609, 11.165], [7.415, 8.677, 6.115], [7.301, 10.38, 11.529], [10.016, 3.346, 10.442], [3.294, 0.921, 9.497], [9.21, 0.554, 8.247], [8.287, 7.394, 8.49], [0.75, 10.355, 12.06], [6.299, 2.237, 5.857], [8.869, 8.301, 5.47], [2.372, 8.516, 10.77], [10.222, 1.77, 7.778], [3.48, 10.288, 13.979], [9.737, 0.335, 12.181], [7.521, 6.884, 16.884], [7.6, 8.695, 7.757], [8.853, 0.929, 9.76], [2.43, 9.941, 7.381], [5.993, 9.171, 15.602], [0.86, 0.295, 18.895], [6.269, 0.268, 20.828], [6.274, 5.534, 20.913], [6.242, 9.064, 24.518], [9.812, 4.133, 19.262], [1.476, 9.183, 16.154], [2.744, 9.066, 24.52], [9.563, 8.056, 20.413], [6.233, 5.786, 16.933], [8.024, 0.998, 17.021], [6.131, 2.367, 17.095], [4.489, 6.661, 22.516], [7.965, 5.052, 18.984], [0.627, 4.554, 15.87], [4.487, 2.663, 24.092], [9.74, 6.625, 24.477], [0.991, 9.385, 22.707], [2.741, 3.811, 24.53], [9.716, 2.775, 20.702], [6.238, 1.37, 24.463], [7.992, 10.441, 18.988], [2.741, 0.0, 22.987], [0.983, 1.415, 22.507], [6.243, 0.001, 22.99], [4.487, 1.41, 22.507], [9.686, 5.514, 20.854], [9.742, 0.005, 22.993], [9.742, 9.068, 24.525], [0.749, 8.172, 18.664], [4.492, 9.383, 22.701], [7.991, 1.414, 22.511], [4.492, 7.917, 24.097], [1.02, 1.625, 20.393], [6.323, 3.956, 18.605], [0.988, 2.663, 24.097], [2.644, 4.26, 19.146], [6.236, 3.812, 24.52], [0.98, 6.985, 20.336], [7.93, 6.711, 20.356], [8.03, 1.469, 20.387], [7.994, 7.917, 24.098], [6.28, 8.032, 20.594], [6.239, 5.251, 22.996], [2.739, 5.252, 23.003], [4.58, 6.699, 20.37], [9.757, 0.233, 20.813], [0.991, 7.919, 24.102], [9.739, 1.372, 24.468], [2.835, 8.055, 20.389], [8.398, 2.489, 18.469], [9.492, 9.745, 17.1], [9.741, 5.255, 23.003], [7.994, 6.663, 22.515], [4.388, 6.638, 16.842], [4.365, 10.236, 19.254], [6.236, 2.688, 20.134], [7.992, 4.137, 22.71], [7.995, 9.386, 22.705], [2.759, 5.542, 20.786], [2.741, 6.624, 24.473], [2.669, 0.229, 20.886], [2.737, 1.37, 24.458], [0.99, 4.138, 22.715], [6.244, 6.621, 24.468], [6.167, 9.304, 19.057], [1.003, 2.999, 18.822], [4.486, 4.134, 22.705], [7.989, 2.665, 24.097], [9.738, 3.814, 24.529], [4.442, 1.49, 20.367], [4.062, 2.574, 18.484], [0.987, 6.666, 22.519], [10.062, 5.859, 14.927], [7.59, 7.653, 18.362], [0.994, 6.008, 13.658], [6.001, 10.097, 14.305], [4.605, 8.365, 15.906], [9.234, 3.791, 12.267], [2.526, 3.917, 13.59], [1.216, 1.51, 15.134], [9.026, 1.622, 15.541], [4.665, 5.056, 19.037], [10.285, 2.89, 13.387], [4.865, 0.177, 13.349], [3.795, 0.712, 16.581], [0.899, 5.459, 19.036], [4.778, 7.683, 18.529], [2.514, 4.416, 15.415], [3.426, 5.96, 14.898], [10.304, 8.463, 13.589], [2.807, 2.756, 20.629], [10.042, 7.858, 15.001], [8.811, 4.976, 13.884], [8.876, 6.085, 16.53], [8.599, 9.83, 12.099], [2.33, 7.146, 11.632], [2.376, 0.078, 15.357], [6.446, 10.076, 16.953], [2.772, 5.567, 12.615], [10.029, 9.51, 18.992], [3.153, 9.515, 20.01], [10.473, 8.908, 16.132], [2.884, 5.284, 17.271], [10.286, 1.962, 14.716], [7.919, 2.555, 11.814]]}, "structure_after_r2SCAN": {"cell_angstrom": [10.5, 10.5, 30.0], "elements": "Si O O Si O O Si O O O O O O O O O O O Si Si O Si O O O O Si Si O O Si O O Si Si O Si O Si Si O O O O Si Si O O O O O O O Si Si O O O Si Si Si O O Si O O O Si O O O Si O O O O Hf O O O O Hf O O O O Hf O O O O O O Hf O Hf O O Hf O O O O Hf Hf Hf Hf Hf O Hf Hf Hf Hf O Hf Hf Hf O Hf O O O O Hf O Hf O O O O O O O O O O Hf O O Hf O Hf O O Nb O O O O Nb O O O O O Be O O O Nb O Be O O O O Be O Nb O Nb Nb Be Be O Be O", "tags": "001001101000110110010000100110111011001001111000011011011100100101110101111211211112112222121222212212221121211121221122111221112212122211222112111111111111111111111111111111111", "positions_angstrom": [[9.808, 4.388, 6.266], [6.827, 3.411, 8.06], [9.04, 8.194, 12.497], [0.954, 9.727, 6.713], [6.502, 7.398, 5.717], [4.938, 6.818, 10.108], [2.915, 4.443, 9.33], [2.878, 5.903, 8.622], [6.957, 6.655, 11.816], [0.759, 0.532, 5.728], [5.803, 4.938, 6.269], [9.678, 7.114, 7.721], [4.678, 5.592, 12.432], [4.538, 1.064, 12.057], [9.866, 4.404, 7.881], [2.848, 8.246, 9.262], [0.796, 9.519, 13.513], [4.779, 7.23, 7.554], [6.358, 0.833, 6.701], [4.359, 1.787, 16.589], [8.28, 4.0, 5.872], [10.03, 7.358, 6.158], [0.396, 3.266, 5.773], [7.738, 0.859, 7.6], [6.174, 4.512, 10.456], [0.888, 8.255, 6.032], [6.811, 3.658, 6.463], [8.512, 6.975, 11.495], [3.497, 9.457, 11.307], [4.859, 0.7, 7.418], [0.049, 3.453, 8.954], [0.913, 9.136, 10.877], [3.843, 2.82, 15.464], [3.263, 0.778, 7.852], [5.833, 3.352, 9.362], [2.755, 4.557, 10.913], [3.914, 7.117, 8.898], [10.159, 9.804, 7.735], [7.48, 1.19, 10.734], [6.037, 6.415, 6.913], [4.265, 3.652, 8.879], [7.136, 7.61, 15.318], [6.221, 1.871, 9.913], [1.609, 3.61, 8.824], [5.686, 5.885, 11.208], [0.844, 1.93, 6.578], [7.196, 6.24, 8.071], [6.655, 10.052, 5.72], [10.175, 5.834, 5.591], [1.812, 0.904, 11.727], [9.341, 5.606, 11.371], [2.39, 1.992, 7.141], [8.524, 7.686, 10.022], [3.336, 0.582, 11.132], [7.415, 8.677, 6.115], [7.228, 10.279, 11.42], [9.98, 3.24, 10.371], [3.248, 0.919, 9.488], [9.21, 0.554, 8.247], [8.287, 7.394, 8.49], [0.661, 10.29, 12.04], [6.299, 2.237, 5.857], [8.869, 8.301, 5.47], [2.37, 8.435, 10.803], [10.222, 1.77, 7.778], [3.447, 10.047, 13.87], [9.649, 0.243, 12.101], [7.37, 6.548, 16.531], [7.6, 8.695, 7.757], [8.827, 0.891, 9.75], [2.43, 9.941, 7.381], [5.925, 8.75, 15.203], [0.704, -0.158, 18.601], [5.995, 0.028, 20.373], [5.97, 5.272, 20.434], [5.972, 8.834, 24.062], [9.557, 3.846, 18.781], [1.471, 9.034, 16.019], [2.474, 8.836, 24.064], [9.338, 7.825, 20.011], [6.066, 5.47, 16.535], [7.878, 0.717, 16.612], [5.989, 2.012, 16.754], [4.219, 6.431, 22.059], [7.685, 4.735, 18.622], [0.34, 4.11, 15.588], [4.217, 2.433, 23.636], [9.47, 6.395, 24.02], [0.721, 9.155, 22.25], [2.47, 3.582, 24.073], [9.473, 2.546, 20.271], [5.968, 1.14, 24.006], [7.73, 10.168, 18.601], [2.471, -0.23, 22.53], [0.713, 1.185, 22.051], [5.973, -0.229, 22.534], [4.216, 1.18, 22.05], [9.447, 5.286, 20.374], [9.472, -0.225, 22.536], [9.472, 8.838, 24.068], [0.194, 7.798, 17.98], [4.222, 9.153, 22.244], [7.721, 1.184, 22.054], [4.222, 7.687, 23.64], [0.769, 1.35, 19.952], [6.031, 3.714, 18.22], [0.718, 2.433, 23.64], [2.377, 3.968, 18.72], [5.965, 3.582, 24.063], [0.67, 6.71, 19.824], [7.649, 6.428, 19.924], [7.759, 1.251, 19.954], [7.723, 7.687, 23.641], [5.997, 7.774, 20.154], [5.969, 5.022, 22.539], [2.469, 5.022, 22.546], [4.291, 6.483, 19.902], [9.47, 0.009, 20.379], [0.721, 7.689, 23.645], [9.469, 1.142, 24.011], [2.455, 7.835, 19.8], [8.23, 2.179, 18.064], [9.314, 9.587, 16.754], [9.471, 5.025, 22.547], [7.724, 6.433, 22.058], [4.175, 6.204, 16.434], [4.076, 9.979, 18.812], [5.996, 2.453, 19.742], [7.721, 3.907, 22.253], [7.725, 9.156, 22.248], [2.499, 5.313, 20.327], [2.471, 6.394, 24.017], [2.433, -0.01, 20.461], [2.467, 1.14, 24.001], [0.72, 3.908, 22.258], [5.974, 6.391, 24.011], [5.873, 9.028, 18.594], [0.755, 2.68, 18.38], [4.216, 3.904, 22.248], [7.719, 2.436, 23.64], [9.468, 3.584, 24.073], [4.198, 1.217, 19.934], [3.922, 2.369, 18.077], [0.717, 6.436, 22.063], [9.942, 5.595, 14.758], [7.354, 7.358, 17.985], [0.826, 5.742, 13.492], [5.968, 9.729, 13.945], [4.598, 7.833, 15.418], [9.145, 3.722, 12.131], [2.334, 3.659, 13.245], [1.326, 1.712, 15.002], [9.016, 1.486, 15.311], [4.378, 4.884, 18.525], [10.187, 2.804, 13.236], [4.808, -0.069, 13.144], [3.596, 0.424, 16.328], [0.66, 5.168, 18.559], [4.516, 7.426, 18.062], [2.22, 3.755, 15.08], [3.231, 5.517, 14.609], [10.2, 8.385, 13.656], [2.556, 2.492, 20.182], [10.087, 7.58, 14.976], [8.609, 4.866, 13.698], [8.743, 5.726, 16.363], [8.512, 9.741, 12.036], [2.376, 7.103, 11.709], [2.174, -0.096, 15.067], [6.263, 9.691, 16.556], [2.773, 5.469, 12.626], [9.672, 9.277, 18.641], [2.775, 9.316, 19.461], [10.537, 8.45, 16.272], [2.622, 4.771, 16.8], [10.283, 2.008, 14.631], [7.836, 2.457, 11.755]]}, "run_times": ["melt and quench of 2 cells with the learned potential PET-MAD, 64 runs (177 atoms): 2,100 to 5,420 s each on 4 vCPUs (AMD EPYC, Intel Xeon).", "r²SCAN relaxation, 127 runs (177 atoms): 115 to 738 s each on 16 vCPUs (AMD EPYC, Intel Xeon).", "HSE06 single point, 4 runs (177 atoms): 435 to 541 s each on 16 vCPUs (AMD EPYC)."]}